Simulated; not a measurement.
{"material": "amorphous Zr₄₈Al₃₁Hf₂₁ oxide", "nominal_atomic_percent": {"Al": 10.9, "Hf": 7.38, "O": 64.85, "Zr": 16.87}, "how_its_cells_were_made": "The learned potential PET-MAD-S 1.6 cooled 6 melts of about 100 atoms (starting temperature 3300 to 4400 K) at 74 to 98 K/ps, with its pressure corrected to DFT's, to 45% of their starting temperature, and then to 300 K in a few ps. VASP, in r²SCAN+rVV10 without spin, then relaxed each glass's atoms and volume at 0 K. Springs kept the hot anions from pairing. So fast a quench leaves more disorder than a real glass has, and the composition may really crystallise or unmix.", "cell": "Number 1 of 6. One cell's values scatter about the glass's.", "atoms_in_the_cell": {"Al": 10, "Hf": 7, "O": 63, "Zr": 17}, "structure": {"method": "A learned potential's quench, last relaxed in r²SCAN+rVV10 by our DFT code.", "cubic_cell_side_angstrom": 10.657, "positions_angstrom": {"Al": [[0.02, 5.33, 5.13], [7.43, 8.27, 8.07], [5.73, 2.8, 6.26], [0.27, 0.26, 9.35], [2.79, 5.7, 6.84], [1.18, 1.04, 2.62], [8.31, 1.67, 5.27], [9.96, 9.77, 6.36], [1.94, 5.42, 2.53], [7.23, 7.53, 2.56]], "Hf": [[7.39, 2.91, 8.72], [4.16, 0.45, 0.89], [4.79, 8.52, 6.59], [9.85, 4.8, 8.03], [7.79, 10.42, 0.04], [8.21, 4.64, 2.83], [8.25, 7.11, 5.43]], "O": [[0.14, 3.87, 6.21], [9.0, 3.89, 1.23], [2.69, 9.58, 3.78], [3.65, 0.98, 9.63], [3.26, 4.47, 5.48], [9.52, 0.49, 10.29], [7.35, 0.52, 4.3], [10.48, 8.68, 5.04], [8.65, 8.68, 6.81], [6.67, 7.14, 6.72], [9.35, 5.8, 4.04], [9.65, 6.11, 6.48], [6.17, 4.01, 2.65], [6.79, 6.23, 3.93], [2.39, 2.11, 6.83], [4.27, 0.05, 6.64], [5.63, 7.67, 1.81], [1.05, 4.56, 3.8], [10.6, 7.81, 1.12], [4.42, 5.9, 10.4], [7.42, 2.25, 6.66], [2.08, 7.26, 2.78], [9.27, 3.15, 9.18], [8.07, 8.92, 1.54], [5.76, 4.54, 6.08], [3.21, 3.58, 10.61], [2.16, 1.51, 4.05], [0.11, 10.25, 2.62], [0.98, 4.19, 9.06], [4.13, 6.94, 4.53], [8.33, 8.77, 9.55], [5.1, 2.19, 4.72], [1.49, 6.28, 5.64], [6.99, 1.04, 9.31], [1.21, 5.06, 0.94], [3.64, 9.06, 1.25], [6.27, 9.51, 7.63], [1.05, 1.79, 9.59], [5.15, 2.38, 7.85], [4.24, 6.66, 7.2], [9.65, 0.56, 5.4], [3.97, 8.97, 8.67], [6.31, 7.22, 9.2], [8.11, 2.92, 4.0], [7.98, 8.44, 3.92], [2.27, 0.42, 1.43], [2.62, 8.67, 6.42], [7.95, 6.28, 1.54], [5.13, 9.29, 4.75], [6.13, 4.07, 9.79], [4.89, 0.27, 2.85], [3.4, 4.59, 8.19], [5.62, 9.95, 10.52], [9.74, 6.15, 9.44], [0.36, 10.0, 7.77], [5.3, 2.12, 1.15], [7.71, 4.78, 7.86], [1.23, 9.63, 10.07], [1.71, 6.58, 8.14], [2.52, 7.56, 10.35], [7.8, 0.8, 1.84], [3.69, 4.9, 2.53], [0.43, 2.38, 1.91]], "Zr": [[1.64, 8.05, 4.77], [4.96, 5.14, 4.26], [6.41, 1.83, 2.95], [4.68, 7.94, 10.44], [5.74, 5.53, 8.12], [4.3, 8.41, 3.15], [4.89, 4.14, 0.82], [1.51, 8.99, 1.33], [0.02, 3.3, 0.28], [2.7, 2.63, 8.73], [1.8, 3.13, 5.25], [2.33, 5.53, 9.9], [5.2, 0.35, 8.47], [3.9, 0.42, 4.73], [1.97, 8.55, 8.46], [9.03, 7.31, 0.17], [8.79, 10.14, 3.2]]}}, "density": {"method": "The volume that VASP's r²SCAN+rVV10 gave after the learned potential's quench.", "known_error": "It was 4% from the measured density (root mean square) in 45 oxide glasses and dense films.", "g_per_cm3": 5.59}, "thermal_conductivity": {"method": "Calculated by the harmonic theory of Allen and Feldman, in r²SCAN+rVV10 without spin, by our plane-wave PAW DFT code. That relaxed the cell's atoms again at its volume, to 0.003 eV/Å, and found its force constants by perturbation theory, at 500 eV and Γ. They were interpolated to 4×4×4 wavevectors, with the long-ranged forces of the Born charges. A mode's diffusivity sums its couplings to the others by the heat flux, and we gave that sum's delta function a Gaussian's standard deviation of 1.3 meV, which is four spacings of the lower half of the modes. The modes have Bose–Einstein statistics, and the structure is frozen at every temperature. Anharmonicity, the long free paths of sound waves, any electrons' heat and a film's interfaces are left out.", "known_error": "It usually reads low, and it failed its check on films. For about 55 bulk oxide glasses at room temperature, it gave a median 0.8 of the measured value, and 0.65 to 1.1 for eight in ten. About a quarter of those were measured as diffusivities, which we multiplied by our own heat capacities. For 19 oxide and nitride films the median was 0.8 too, but that range was 0.5 to 1.6, and it predicted the changes between one laboratory's films no better than assuming none. In–Zn and In–Ga–Zn oxides read 0.45 to 0.75, and no oxide of Hf or Zr could be checked. Other temperatures are nearly unchecked, and the cold values can be much lower still, as Si₃N₄'s was at 100 K.", "at_300_k_w_per_m_k": 0.894, "along_x_y_and_z_at_300_k_w_per_m_k": [0.828, 0.906, 0.948], "by_temperature_w_per_m_k": {"100 K": 0.417, "150 K": 0.595, "200 K": 0.728, "250 K": 0.824, "300 K": 0.894, "400 K": 0.982, "500 K": 1.03, "600 K": 1.06}}, "dielectric_response": {"method": "Perturbation theory in r²SCAN+rVV10 by our DFT code, on a shifted 2×2×2 mesh, with the ions' part from the harmonic modes at Γ. One soft mode can dominate that part in a cell.", "known_error": "These weren't themselves checked against measurements. In 356 oxide cells both constants were a median 2% above those of a method in VASP, whose static constant erred by about 25% against measured oxides. That one was 1.6 to 1.8 times too high for five of nine films with much La or Zr, and only 0.4 to 0.6 of the four highest measured constants, those of Nb₂O₅, SrTa₂O₆, LaLuO₃ and a bismuth borate.", "electronic_dielectric_constant": 4.0, "static_dielectric_constant": 18.2, "mean_born_charges_e": {"Al": 2.92, "Hf": 4.96, "O": -2.34, "Zr": 4.91}}, "run_times": ["r²SCAN+rVV10 relaxation, perturbation theory with a field and Allen–Feldman sums in our DFT code (97 atoms): 453 s on 16 vCPUs (AMD EPYC)."]}